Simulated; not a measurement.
{"formula": "BiTeCl", "space_group": "P6_3mc", "property": "relaxed structure and ground state", "method": {"name": "PBEsol", "program": "VASP 6.6.1", "in_general": "The crystal is relaxed with density functional theory in VASP, a plane-wave PAW code, using PBEsol, a GGA functional, with spin. DFT starts from a learned potential's guess (PET-MAD or PET-OMat) where that lies near the starting structure, and from the starting structure too where the guess goes far. A few collinear magnetic orders are tried wherever a moment survives, and the relaxation keeps the starting symmetry unless such an order lowers it. All this is at 0 K, for perfectly ordered crystals, without zero-point energy, spin–orbit coupling, a Hubbard U or long-range dispersion forces. VASP gives the energies, forces and stresses, and our own optimiser moves the atoms and the cell, with the stress corrected for the finite cutoff.", "caveats": ["Spin–orbit coupling, which is left out, may narrow or close this gap. In our tests on 266 insulators with bismuth, pooled over methods from PBE and r²SCAN to hybrids and G₀W₀, it took 0.45 eV off the gap in the median, and up to 1.7."]}, "values": {"volume_Å3_per_atom": 32.76, "density_g_per_cm3": 6.29, "formation_energy_eV_per_atom": -0.593, "band_gap_eV": 1.22, "least_direct_gap_eV": 1.26, "magnetic_order": "none"}, "structure": {"cell": {"a": 4.231, "c": 12.683}, "sites": [["Bi", "2b", "1/3", "2/3", 0], ["Te", "2b", "1/3", "2/3", 0.3616], ["Cl", "2a", 0, 0, 0.1306]], "relaxed_in": "PBEsol", "starting_structure": "a calculated one from the Materials Project", "before_relaxation": {"space_group": "P6_3mc", "cell": {"a": 4.284, "c": 13.09}, "sites": [["Bi", "2b", "1/3", "2/3", 0], ["Te", "2b", "1/3", "2/3", 0.3668], ["Cl", "2a", 0, 0, 0.126]]}}, "notes_on_the_results": {"notes": ["Relaxed BiTeCl: space group P6_3mc, 6 atoms in the primitive cell, 32.76 Å³ per atom, 6.29 g/cm³", "Neighbours: Bi has 3 Cl at 2.95 Å and 3 Te at 3.01 Å. Te has 3 Bi at 3.01 Å. Cl has 3 Bi at 2.95 Å.", "The strongest bonds, judged by their lengths, form layers, and the shortest contact between those is Te–Cl at 3.81 Å.", "Formation energy: −0.593 eV per atom, from rhombohedral Bi (space group R-3m), trigonal Te (space group P3_121) and Cl₂ molecules.", "Magnetism: no moments survive from a start with parallel spins.", "Band gap (PBEsol): 1.22 eV, indirect, from a point near k = (0.04, 0.02, 0) to Γ. At their nearest, the two edges' k-points lie 0.09 Å⁻¹ apart. The least direct gap is 1.26 eV, at Γ. Spin–orbit coupling, which is left out, may narrow or close this gap. In our tests on 266 insulators with bismuth, pooled over methods from PBE and r²SCAN to hybrids and G₀W₀, it took 0.45 eV off the gap in the median, and up to 1.7. Here k is in the reciprocal axes of the conventional cell."]}, "run_times": {"this_calculation": ["VASP, PBEsol single point (6 atoms, 50 k-points, spin-polarised, light settings): 81 s on 16 vCPUs (AMD EPYC).", "The learned potential PET-OMat, finite-difference Hessian to precondition DFT's relaxation, 2 runs (6 atoms): 7 to 9 s each on 4 vCPUs (AMD EPYC).", "VASP, PBEsol relaxation, 2 runs (6 atoms): 1.7 min (147 k-points, 4 steps) and 3.5 min (50 k-points, 5 steps) on 16 vCPUs (AMD EPYC).", "VASP, PBEsol single point with band energies, 4 runs (6 atoms, 72 k-points): from 18 s (bands at 4 k-points) to 51 s (bands at 80 k-points) on 16 vCPUs (AMD EPYC), summing to 2.2 min.", "Together these used 2.3 vCPU-hours."]}}